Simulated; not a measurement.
{"formula": "MgIn2Sn3", "space_group": "Cmmm", "property": "optical response and colour of a metal", "method": {"name": "r²SCAN", "program": "dft", "known_error": "In our tests on 21 metals, its reflectance near 633 nm missed the measured one by 4 percentage points in the median, but by 19 to 28 in copper, TiN and AuAl₂, and in an earlier test by 38 in VN."}, "notes": ["The spectrum is that of independent particles, without local fields or spin–orbit coupling. The free electrons' damping isn't calculated, but taken as 0.1 eV. The transitions between bands are smeared by 0.1 eV, and their lifetimes, which would smooth peaks and dips, are left out.", "A reflectance is a flat surface's at normal incidence, and the colour is that of its mirror reflection in daylight. They and ε are means over polarisations. The film is free-standing and has that mean ε, and the sunlight is AM1.5G. The sphere is far smaller than the wavelength, and a value for a range is a mean over photon energy.", "The lowest plasmon is taken as the first energy at which ε₁ rises through zero with an ε₂ under 2, or under 5 if that zero is sharp. The strongest peak of energy loss can lie far higher. Over 8 eV ε₁ often grazes zero, so the plasmon can be many eV wide, and another zero could have counted. Its energy hasn't been tested against measurement.", "The remaining notes are on the crystal's structure and ground state.", "r²SCAN puts grey tin, the reference for Sn, about 0.1 eV per atom too far below white tin, the metal (against the real difference in Mehl et al., arXiv:2010.07168). So a metal's formation energy can be about 0.1 eV too high for each Sn atom, as our fit to measured intermetallics also finds, with a wide scatter. That changes its energy above the hull only where elemental Sn is a competing phase."], "caution": "The crystal's structure or ground state is in some doubt; see the notes after the results.", "values": {"unscreened_plasma_energy_of_free_electrons_eV": 7.33, "least_unscreened_plasma_energy_over_polarisations_eV": 6.01, "polarisation_of_plasmon_and_onset": "along a", "lowest_plasmon_eV": 12.33, "interband_onset_eV": null, "reflectance_percent": {"450 nm": 79, "550 nm": 80, "633 nm": 81, "650 nm": 80}, "permittivity_at_633_nm": {"ε1": -33, "ε2": 31}, "interband_ε2": {"0.5 eV": 87, "0.75 eV": 49, "1 eV": 55, "1.25 eV": 56, "1.5 eV": 52, "2 eV": 28, "3 eV": 10, "5 eV": 2.3}, "plasmonic_quality_−ε1/ε2_at_633_nm": 1.1, "colour_CIELAB": {"L*": 92, "a*": 0, "b*": 1, "C*": 1}, "sunlight_absorbed_by_an_opaque_piece_percent": 20, "daylight_through_a_10_nm_film_percent": 12, "width_of_hyperbolic_range_eV": 0.0, "absorption_of_a_small_sphere_in_water_um2_per_um3": {"400 to 700 nm": 6.6, "700 to 1350 nm": 2.2}, "mean_interband_ε2_from_800_to_2500_nm": 56}, "structure": {"cell": {"a": 4.271, "b": 17.29, "c": 4.317}, "sites": [["Mg", "2a", 0, 0, 0], ["In", "4i", 0, 0.3207, 0], ["Sn", "2c", 0.5, 0, 0.5], ["Sn", "4j", 0, 0.1374, 0.5]], "relaxed_in": "r²SCAN", "starting_structure": "a calculated one from the Alexandria database"}, "ground_state": {"method": "r²SCAN", "program": "dft", "energy_above_hull_meV_per_atom": 122, "magnetic_order": "none"}, "notes_on_the_results": {"notes": ["The free electrons' plasma energy is 7.33 eV (8.4 along a, 6.0 along b and 7.4 along c). The plasmon is given for light polarised along a, where the crystal conducts best. With the transitions between bands, the lowest plasmon lies at 12.33 eV, where that polarisation's ε₁ rises through zero and ε₂, with the free electrons' part, is 0.14.", "For light polarised along a, the ε₂ of the transitions between bands is already over 1 at 0.3 eV, the lowest energy that is looked at, so no onset is given. A clear window, in which it stays under 1 just above the plasmon, is looked for only where the plasmon lies under 5 eV.", "At 633 nm, depending on the polarisation, it reflects 85% along a, 80% along b and 76% along c, a contrast of 9 points.", "The absorption of a small sphere of it in water has no strong, clear peak between 0.5 and 5 eV, but rises to 90 μm² per μm³ by 5 eV. The sphere's plasmon needs ε₁ near −3.5 and a small ε₂.", "From 0.85 eV to 1.10 eV, ε₁ is negative for one polarisation and positive for another, and that is the widest of several such stretches. But to count as hyperbolic it has to be larger in size than ε₂ in both, and no such range is 0.05 eV wide. Within that stretch it comes nearest at 0.96 eV, where ε is −75 + 74i along a, 9.5 + 74i along b and −29 + 29i along c.", "The remaining notes are on the crystal's structure and ground state.", "The crystal's relaxation moved far from the starting structure."]}, "run_times": {"this_property": ["r²SCAN single point with independent-particle optics (6 atoms, 384 k-points, 192-point k-mesh for the optics, 87 bands, k·p interpolation between the k-points): 61 s on 4 vCPUs (AMD EPYC)."]}}